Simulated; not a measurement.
{"fragment": "SiH2Cl2", "formula": "SiH2Cl2", "face": "Mo₃Si(110)", "about": "Part of a network of reactions for the thermal atomic layer deposition of Mo3Si on itself. The slab was cut from the crystal at rev-vdW-DF2's lattice (a = 4.891 Å), and is 6.7 Å thick, with its lowest 44% of atoms held and Si outermost. In rev-vdW-DF2 it had the lowest surface energy of 15 endings of 5 low-index faces that aren't polar, each in its smallest cell, at chemical potentials midway between those of the film's equilibria with its two neighbouring solids. In rev-vdW-DF2's tests of this slab with Cl, CO and an adatom, a finer k-mesh than the energies' moved an energy of adsorption by up to 0.008 eV (0.5%), a wider cell (where the site was the same) by 0.005 eV (0.3%), and more held layers by 0.05 eV (3.1%), where the percentages are of those energies' mean size.", "method": "Plane-wave PAW DFT. rev-vdW-DF2 made the structures and vibrations, from starts that learned potentials proposed, and r²SCAN+rVV10, optB88-vdW and RPBE are single points on those structures. optB88-vdW is close kin to rev-vdW-DF2, so their agreement shows little, and RPBE has no dispersion, so it binds large fragments too weakly. A star marks what is adsorbed. Each fragment is alone in its cell on a clean face, where a film that grows is crowded and rough. Energies are electronic, with no zero-point energy unless they say so. The slab is Mo48Si24, with its lowest 32 atoms held, in a cell of 1.35 nm² by 22.5 Å, with a dipole correction. Its k-mesh is 2×2 shifted for structures and 3×3 shifted for energies, which are extrapolated from a Gaussian smearing of 0.2 eV. Each energy had a search for lower electronic states. rev-vdW-DF2's also tested for a magnet, and the other methods have spin only where it found one. Free molecules and solids were relaxed in rev-vdW-DF2 too, in cells and meshes of their own, and each method has one cutoff for them and the slab. Atoms count as bonded within 1.22 times the sum of their covalent radii plus 0.1 Å, and hollows of different stacking aren't told apart. Wavenumbers are with the slab held still, so by the reduced mass the stretch of a bond to one of its atoms is too low, by up to about half where that atom is much the lighter.", "search": "The learned potential PET-MAD relaxed 48 starts, which were made by bringing the free molecule down onto the face, and as that could put its centre on the slab, 48 more that were docked. It then tried 32 changes to the lowest. Another learned potential relaxed 96 more starts. DFT relaxed 3 of the proposed structures.", "known_errors": ["Against 9 binding energies of H, O and small molecules on Ru, Rh and Ir, derived from measurements, the mean absolute error was 0.33 eV (29% of the mean size) in rev-vdW-DF2, 0.49 (43%) in r²SCAN+rVV10, 0.33 (29%) in optB88-vdW and 0.29 (25%) in RPBE. In rev-vdW-DF2, all of them were too strong. RPBE's error is mostly that of NH₃ and two alkanes, which it binds too weakly or not at all. In rev-vdW-DF2, 7 differences between them of over 0.2 eV (0.61 on average) were 25% off, and 100% had the right sign. So rev-vdW-DF2 missed our pass mark (0.2 eV and 25%, with differences under 50% off and 85% right in sign). Trends between faces are barely tested. No measured case had a halogen, a precursor or a large ligand, or was on Mo or a compound.", "A random 75 early fragments were searched again, about three times as hard and from another seed. In rev-vdW-DF2 that found a state over 0.1 eV lower (3% of a mean formation energy) in 6 of them, by at most 0.8 eV. The larger ones among them had had about 50 to 65 starts on PET-MAD, where later ones have 112."], "first_starts_that_became_something_else_on_PET-MAD": {"SiHCl2* + H*": 4}, "adsorption_energy_eV": {"reaction": "SiH2Cl2(g) → SiH2Cl2*", "rev-vdW-DF2": -1.57, "r²SCAN+rVV10": -1.67, "optB88-vdW": -1.44, "RPBE": -0.77, "range": "0.90 eV, 66% of their mean size (0.23 eV without RPBE)", "signs": "agree"}, "formation_energy_eV": {"reaction": "2 HCl(g) + SiH4(g) → SiH2Cl2* + 2 H2(g)", "rev-vdW-DF2": -3.16, "r²SCAN+rVV10": -3.33, "optB88-vdW": -3.08, "RPBE": -2.19, "range": "1.14 eV, 39% of their mean size (0.25 eV without RPBE)", "signs": "agree"}, "desorption": {"about": "Whole, by detailed balance with an ideal gas, assuming that every collision sticks with no barrier, on 15 sites a nm². It may react sooner. The adsorbate's atoms vibrate harmonically on a rigid slab, with imaginary modes and those under 50 cm⁻¹ raised to that, which understates the entropy of what is loosely bound.", "°C": [200, 300, 400], "rev-vdW-DF2_zero_point_change_on_adsorbing_eV": -0.02, "free_energy_of_adsorption_at_10_Pa_eV": {"rev-vdW-DF2": [-0.29, -0.03, 0.23], "r²SCAN+rVV10": [-0.4, -0.13, 0.12], "optB88-vdW": [-0.17, 0.09, 0.35], "RPBE": [0.5, 0.77, 1.03]}, "log10_rate_constant_per_s": {"rev-vdW-DF2": [0.8, 3.6, 5.5], "r²SCAN+rVV10": [-0.3, 2.7, 4.8], "optB88-vdW": [2.1, 4.7, 6.5], "RPBE": [9.3, 10.6, 11.5], "range": [9.6, 7.9, 6.7], "range_without_RPBE": [2.4, 2.0, 1.7]}}, "in_rev-vdW-DF2": {"bonded": "Si to 2 Mo and 2 Si; H to 1 Mo (×2)", "bonds_to_the_slab_Å": {"Si2–Mo(s)": [2.59, 2.59], "Si2–Si(s)": [2.73, 2.73], "H3–Mo(s)": [1.82], "H4–Mo(s)": [1.82]}, "own_bonds_Å": {"Cl1–Si2": 2.11, "Si2–H3": 1.7, "Si2–H4": 1.7, "Si2–Cl5": 2.11}, "bader_charge_e": -0.51, "bader_charges_e": {"Cl1": -0.72, "Si2": 1.94, "H3": -0.5, "H4": -0.51, "Cl5": -0.72}, "work_function_eV": {"clean": 4.7, "with_it": 5.04}, "d_band_centre_of_the_bonded_atoms_when_clean_eV": -0.28, "largest_move_of_a_slab_atom_Å": 0.17, "wavenumbers_cm-1": "49 69 78 132 140 235 244 467 478 608 626 1101 1135 1524 1534", "structure_Å": "Cl1 0.00 0.00 3.02; Si2 1.54 0.47 1.65; H3 1.01 2.07 1.39; H4 2.06 -1.13 1.39; Cl5 3.07 0.94 3.02; Mo(s) 1.94 -1.02 -0.43; Mo(s) 1.13 1.96 -0.42; Si(s) -0.49 -0.19 -0.06; Si(s) 3.56 1.13 -0.06"}, "doubts": ["Some of these results are doubtful; see the notes after them."], "notes_on_the_results": {"doubts": ["In DFT 2 of its 3 starts didn't stay whole, and the lowest of those became SiHCl2* + H*, so this minimum may be a high and short-lived one, whose energy is no guide to how strongly the face binds it."]}, "run_times": ["a search for a fragment's poses with the learned potential PET-MAD (77 atoms): 263 s on 16 vCPUs (AMD EPYC).", "relaxations with a learned potential, and not DFT (77 atoms): 13 s on one shared H100.", "rev-vdW-DF2 relaxation of a slab, 4 runs (72 to 77 atoms): 31 to 111 s each on 16 vCPUs (AMD EPYC).", "rev-vdW-DF2 single point on a slab, with a search for lower electronic states, 3 runs (72 to 77 atoms): 19 to 310 s each on 16 vCPUs (AMD EPYC).", "r²SCAN+rVV10 single point on a slab, with a search for lower electronic states, 2 runs (72 to 77 atoms): 95 to 192 s each on 16 vCPUs (AMD EPYC).", "optB88-vdW single point on a slab, with a search for lower electronic states, 2 runs (72 to 77 atoms): 30 to 72 s each on 16 vCPUs (AMD EPYC).", "RPBE single point on a slab, with a search for lower electronic states, 2 runs (72 to 77 atoms): 39 to 52 s each on 16 vCPUs (AMD EPYC).", "rev-vdW-DF2 force constants of an adsorbate by finite differences in the DFT code (77 atoms): 639 s on 16 vCPUs (AMD EPYC)."]}